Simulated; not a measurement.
{"step": "W((CH3)3CN)2(N(CH3)2)2* + O* → W(CH3C(CH2)(CH3)N)((CH3)3CN)(N(CH3)2)2* + OH*", "face": "W(110)", "about": "Part of a network of reactions for the thermal atomic layer deposition of W on itself. The slab was cut from the crystal at rev-vdW-DF2's lattice (a = 3.172 Å), and is 6.7 Å thick, with its lowest 50% of atoms held. In rev-vdW-DF2's tests of this slab with Cl, CO and an adatom, a finer k-mesh than the energies' moved an energy of adsorption by up to 0.04 eV (2.1%), a wider cell (where the site was the same) by 0.010 eV (0.5%), and more held layers by 0.02 eV (0.8%), where the percentages are of those energies' mean size.", "method": "Plane-wave PAW DFT in our DFT code. rev-vdW-DF2 made the structures and vibrations, from starts that learned potentials proposed, and r²SCAN+rVV10, optB88-vdW and RPBE are single points on those structures. optB88-vdW is close kin to rev-vdW-DF2, so their agreement shows little, and RPBE has no dispersion, so it binds large fragments too weakly. A star marks what is adsorbed. Each fragment is alone in its cell on a clean face, where a film that grows is crowded and rough. Energies are electronic, with no zero-point energy unless they say so. The slab is W100, with its lowest 50 atoms held, in a cell of 1.78 nm² by 25 Å, with a dipole correction. Its k-mesh is 2×2 shifted for structures and 3×3 shifted for energies, which are extrapolated from a Gaussian smearing of 0.2 eV. Each energy had a search for lower electronic states. rev-vdW-DF2's also tested for a magnet, and the other methods have spin only where it found one. Wavenumbers are with the slab held still, so by the reduced mass the stretch of a bond to one of its atoms is too low, by up to about half where that atom is much the lighter. Reactants and products are each at their lowest found, and apart, from runs that aren't among those timed here. For a metal complex that any cycle doses, a whole silane, H2, O2, O3 and N2O, that is only among the forms in which it lands from the gas. Atoms count as bonded within 1.22 times the sum of their covalent radii plus 0.1 Å, and hollows of different stacking aren't told apart.", "search": "The learned potential PET-MAD began 18 scans and 40 guesses with the bonds half made, and refined the lowest, which it also tried at 24 other places. Another learned potential climbed from 32 copies of the lowest tops. DFT tried 4 of the lowest paths, and a lower one may exist. Moves between sites and conformers are taken to be faster than the step. One calculator jumped between all these structures, which is the likely cause of any warning on its trajectory's energy.", "known_errors": ["Against 15 barriers of small molecules on Ru, Rh, Ir and NiAl, derived from measurements (three are those of functionals that match molecular beams, one of them RPBE), the mean absolute error was 0.41 eV (46% of the mean size) in rev-vdW-DF2, 0.50 (55%) in r²SCAN+rVV10, 0.35 (39%) in optB88-vdW and 0.16 (18%) in RPBE. On average rev-vdW-DF2 put the 7 from the gas 0.56 eV (77%) too low, the 5 splittings on the surface 0.29 eV (31%) too low and the 3 recombinations 0.28 eV (22%) too high. In rev-vdW-DF2, 29 differences between them of over 0.2 eV (0.87 on average) were 58% off, and 86% had the right sign. So rev-vdW-DF2 missed our pass mark (0.2 eV and 25%, with differences under 50% off and 85% right in sign). RPBE met it. Trends between faces are barely tested. No measured case had a halogen, a precursor or a large ligand, or was on Mo or a silicide.", "In all 26 whole reactions that were checked against tabulated enthalpies (of metal halides, carbonyls and RuO₄), all four methods put the way from the gaseous precursor to the film too far uphill, by a mean 1.6 to 1.9 eV a molecule (47% to 57% of the mean size). Their spread doesn't show this error, and how it's shared among the steps is unknown.", "A random 162 steps were searched again on PET-MAD alone, about three times as hard and from another seed. In rev-vdW-DF2 its top was over 0.1 eV lower (about 14% of a typical barrier) in 24, and that much higher in 11. Only 10 of the lower ones were converged saddles that lead to the products, and those were at most 0.5 eV lower.", "As a test of the program alone, VASP made r²SCAN+rVV10 single points on the same structures for 1099 steps of smaller fragments without spin. Its barriers differed from our DFT code's by a mean 0.004 eV (0.6% of their mean size), and by at most 0.03."], "outcome": "The top is a saddle that was converged on DFT's forces, with a negative curvature along its mode. DFT relaxations from its two sides gave the structures before and after it. Those could stop at 0.05 eV/Å, so either may be a shelf and no true minimum.", "top_above_the_reactants_eV": {"rev-vdW-DF2": 1.47, "r²SCAN+rVV10": 1.54, "optB88-vdW": 1.59, "RPBE": 1.65, "range": "0.18 eV, 12% of their mean size (0.12 eV without RPBE)"}, "reaction_energy_eV": {"rev-vdW-DF2": 0.61, "r²SCAN+rVV10": 0.6, "optB88-vdW": 0.71, "RPBE": 0.75, "range": "0.15 eV, 22% of their mean size (0.11 eV without RPBE)", "signs": "agree"}, "rates": {"about": "By transition-state theory, at kT/h over the highest in free energy of the top and the two sides, with no tunnelling, diffusion or count of equivalent paths. Where two fragments meet, a constant is per site, and is to be multiplied by both coverages. The adsorbate's atoms vibrate harmonically on a rigid slab, with imaginary modes and those under 50 cm⁻¹ raised to that, which understates the entropy of what is loosely bound.", "°C": [200, 300, 400], "forward": {"rev-vdW-DF2_zero_point_change_to_the_top_eV": -0.16, "rev-vdW-DF2_prefactor_over_the_top_at_300_°C_per_s": "2.3e+12", "log10_rate_constant_per_s": {"rev-vdW-DF2": [-1.7, 0.8, 2.5], "r²SCAN+rVV10": [-2.4, 0.2, 2.0], "optB88-vdW": [-2.9, -0.2, 1.7], "RPBE": [-3.6, -0.8, 1.2], "range": [1.9, 1.6, 1.3], "range_without_RPBE": [1.2, 1.0, 0.8]}}, "backward": {"rev-vdW-DF2_zero_point_change_to_the_top_eV": -0.11, "rev-vdW-DF2_prefactor_over_the_top_at_300_°C_per_s": "5.2e+12", "log10_rate_constant_per_s": {"rev-vdW-DF2": [4.6, 6.0, 7.0], "r²SCAN+rVV10": [3.8, 5.3, 6.4], "optB88-vdW": [4.4, 5.9, 6.9], "RPBE": [4.2, 5.7, 6.8], "range": [0.8, 0.7, 0.6], "range_without_RPBE": [0.8, 0.7, 0.6]}}}, "in_rev-vdW-DF2": {"apart": {"W((CH3)3CN)2(N(CH3)2)2*": "W to 4 W; N to 1 W (×3)", "O*": "O to 3 W", "W(CH3C(CH2)(CH3)N)((CH3)3CN)(N(CH3)2)2*": "W to 4 W; C to 2 W; H to 1 W; N to 1 W (×3)", "OH*": "O to 3 W"}, "along_the_path": {"before": {"eV_against_the_top_on_the_structures_mesh": -1.38, "parting_C2–H5_Å": 1.1, "forming_H5–O48_Å": 2.21, "bonded": "W to 4 W; N to 1 W (×3); O to 3 W"}, "top": {"eV_against_the_top_on_the_structures_mesh": 0.0, "parting_C2–H5_Å": 1.46, "forming_H5–O48_Å": 1.23, "bonded": "W to 4 W; C to 1 W; H to 1 W; N to 1 W (×3); O to 3 W"}, "after": {"eV_against_the_top_on_the_structures_mesh": -0.69, "parting_C2–H5_Å": 2.65, "forming_H5–O48_Å": 0.98, "bonded": "W to 4 W; C to 2 W; H to 1 W; N to 1 W (×3); O to 2 W"}}, "at_the_top": {"bonds_to_the_slab_Å": {"W1–W(s)": [2.68, 2.84, 2.85, 3.2], "C2–W(s)": [2.47], "H5–W(s)": [2.02], "N15–W(s)": [1.99], "N29–W(s)": [1.99], "N34–W(s)": [2.17], "O48–W(s)": [2.07, 2.08, 2.38]}, "own_bonds_Å": {"C2–C6": 1.54, "C6–C7": 1.53, "C6–C11": 1.55, "W1–N15": 1.98, "C6–N15": 1.48, "C16–C20": 1.54, "C20–C21": 1.54, "C20–C25": 1.53, "W1–N29": 2.02, "C20–N29": 1.48, "W1–N34": 2.46, "C30–N34": 1.47, "N34–C35": 1.47, "W1–N43": 1.99, "C39–N43": 1.45, "N43–C44": 1.45, "H5–O48": 1.23}, "bader_charge_e": -2.34, "bader_charges_e": {"W1": 1.47, "C2": -0.36, "C6": 0.38, "C7": 0.03, "C11": 0.02, "N15": -1.18, "C16": 0.02, "C20": 0.36, "C21": -0.0, "C25": 0.02, "N29": -1.17, "C30": 0.3, "N34": -1.1, "C35": 0.31, "C39": 0.33, "N43": -1.1, "C44": 0.34, "O48": -1.15}, "work_function_eV": {"clean": 5.04, "with_it": 3.71}, "d_band_centre_of_the_bonded_atoms_when_clean_eV": 0.01, "largest_move_of_a_slab_atom_Å": 0.29, "wavenumbers_cm-1": "1291i 60 69 73 90 95 106 121 130 137 146 148 157 166 175 187 196 206 218 224 229 242 243 250 255 267 275 282 286 297 308 316 322 330 345 362 377 387 394 404 408 432 447 489 502 510 513 517 528 569 580 628 688 775 806 870 887 888 896 897 918 938 944 950 966 969 975 993 1004 1029 1030 1051 1055 1093 1095 1099 1106 1129 1134 1148 1167 1175 1179 1184 1200 1227 1287 1310 1329 1341 1345 1349 1354 1361 1372 1379 1380 1390 1398 1402 1404 1407 1411 1419 1422 1426 1429 1432 1438 1440 1443 1448 1454 1461 1557 2580 2695 2739 2746 2797 2812 2823 2856 2871 2879 2890 2895 2903 2941 2944 2954 2960 2967 2969 2980 2999 3003 3014 3041 3045 3051 3060 3067 3071", "structure_Å": "W1 0.00 0.00 2.28; C2 -3.30 -2.88 2.31; H3 -3.92 -1.95 2.11; H4 -3.93 -3.30 3.14; H5 -3.87 -4.15 1.87; C6 -1.98 -2.43 2.96; C7 -1.06 -3.64 3.20; H8 -0.24 -3.38 3.87; H9 -1.62 -4.48 3.64; H10 -0.62 -4.03 2.26; C11 -2.27 -1.86 4.37; H12 -2.53 -2.67 5.06; H13 -1.37 -1.36 4.77; H14 -3.10 -1.14 4.36; N15 -1.34 -1.44 2.08; C16 1.91 -1.59 4.73; H17 2.02 -0.54 5.00; H18 0.85 -1.87 4.81; H19 2.47 -2.19 5.46; C20 2.45 -1.86 3.31; C21 2.55 -3.38 3.10; H22 3.14 -3.85 3.91; H23 3.13 -3.59 2.17; H24 1.57 -3.87 3.05; C25 3.87 -1.27 3.23; H26 3.86 -0.18 3.25; H27 4.38 -1.61 2.29; H28 4.50 -1.65 4.05; N29 1.59 -1.25 2.27; C30 -3.23 1.01 3.01; H31 -3.12 1.05 4.11; H32 -4.07 1.70 2.74; H33 -3.51 0.00 2.69; N34 -1.99 1.44 2.34; C35 -1.73 2.80 2.83; H36 -1.78 2.85 3.94; H37 -0.74 3.17 2.51; H38 -2.52 3.51 2.47; C39 2.00 1.89 3.70; H40 1.83 2.98 3.77; H41 2.55 1.70 2.77; H42 2.63 1.59 4.56; N43 0.72 1.18 3.71; C44 0.04 1.37 4.97; H45 -0.05 2.44 5.23; H46 -0.97 0.93 4.95; H47 0.59 0.89 5.80; O48 -4.70 -4.91 1.37; W(s) -1.23 -1.37 0.10; W(s) -2.03 1.29 0.17; W(s) 1.58 -1.28 0.29; W(s) 0.66 1.28 0.02; W(s) -2.98 -3.90 0.08; W(s) -4.80 -6.52 0.06; W(s) -5.86 -3.89 -0.01"}}, "notes": ["Whatever has over nine atoms other than H is in a wider cell than the rest. Each energy is taken against its own cell's clean slab."], "run_times": ["a search for a fragment's poses with the learned potential PET-MAD (147 atoms): 3,615 s on 16 vCPUs (Intel Xeon).", "a search for a step's saddles with the learned potential PET-MAD (148 atoms): 1,831 s on 16 vCPUs (Intel Xeon).", "rev-vdW-DF2 search for a saddle and its ends in our DFT code, with the learned potential PET-MAD choosing the steps, 2 runs (148 atoms): 2,983 to 6,377 s each on 16 vCPUs (Intel Xeon).", "rev-vdW-DF2 relaxation of a slab in our DFT code (100 atoms): 89 s on 16 vCPUs (AMD EPYC).", "rev-vdW-DF2 single point on a slab in our DFT code, with a search for lower electronic states, 3 runs (100 to 148 atoms): 66 to 2,483 s each on 16 vCPUs (AMD EPYC, Intel Xeon).", "r²SCAN+rVV10 single point on a slab in our DFT code, with a search for lower electronic states, 2 runs (100 to 148 atoms): 385 to 687 s each on 16 vCPUs (AMD EPYC, Intel Xeon).", "optB88-vdW single point on a slab in our DFT code, with a search for lower electronic states, 2 runs (100 to 148 atoms): 110 to 130 s each on 16 vCPUs (AMD EPYC).", "RPBE single point on a slab in our DFT code, with a search for lower electronic states, 2 runs (100 to 148 atoms): 159 to 305 s each on 16 vCPUs (Intel Xeon).", "searches for saddles and their ends with a learned potential, and not DFT (148 atoms): 27 s on one shared H100.", "rev-vdW-DF2 force constants of an adsorbate by finite differences in our DFT code, 8 runs (148 atoms): 1,716 to 6,104 s each on 16 vCPUs (AMD EPYC, Intel Xeon)."]}